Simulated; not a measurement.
{"formula": "KMo2O2Cl7", "space_group": "C2/c", "property": "electric field gradients and quadrupole couplings", "method": {"name": "r²SCAN+U+rVV10 (U = 2.7 eV on Mo)", "program": "dft", "known_error": "In our tests on 74 crystals, none a known magnet or with a U, 83 quadrupole couplings lay typically 10% from the measured ones, but small ones can be far off, and in four salts with nearly degenerate d orbitals Fe's Mössbauer splittings were mostly 1.6 to 3 times too large."}, "notes": ["The gradients are for atoms at rest. Vzz is the tensor's principal value of largest size. A coupling is the size of eQVzz/h, for the isotope's tabulated quadrupole moment Q (Stone, IAEA, INDC(NDS)-0833, 2021). A site's number counts its element's sites in the structure's order.", "The gradients are those of the magnetic state, whose order, uneven filling of the orbitals or slight distortion can give a site a gradient or an asymmetry that the structure's symmetry forbids. Where it makes a site's atoms differ, the largest is given. An NQR line leaves out the hyperfine field of that order, which would split it.", "The remaining notes are on the crystal's structure and ground state.", "r²SCAN+U+rVV10 can choose the wrong magnetic order, or give one to a crystal that really has none.", "A U can give moments to a compound with one d electron that really has none, as it does the metal SrVO₃, and VO₂, whose ions really pair."], "caution": "The crystal's structure or ground state is in some doubt; see the notes after the results.", "values": {"sites": {"K": {"Vzz_1e21_V_per_m2": -0.87, "asymmetry": 0.58, "isotope": "39K", "quadrupole_coupling_size_MHz": 1.27, "highest_NQR_line_MHz": 0.67}, "Mo": {"Vzz_1e21_V_per_m2": 11.7, "asymmetry": 0.51, "isotope": "95Mo", "quadrupole_coupling_size_MHz": 6.22, "highest_NQR_line_MHz": 1.78}, "O": {"Vzz_1e21_V_per_m2": -2.83, "asymmetry": 0.41, "isotope": "17O", "quadrupole_coupling_size_MHz": 1.75, "highest_NQR_line_MHz": 0.509}, "Cl1": {"Vzz_1e21_V_per_m2": -14.8, "asymmetry": 0.2, "Vzz_axis": "at 89° to its shortest bond (to Mo)", "isotope": "35Cl", "quadrupole_coupling_size_MHz": 29.3, "highest_NQR_line_MHz": 14.8}, "Cl2": {"Vzz_1e21_V_per_m2": 14.6, "asymmetry": 0.18, "Vzz_axis": "towards a neighbouring Mo", "isotope": "35Cl", "quadrupole_coupling_size_MHz": 28.8, "highest_NQR_line_MHz": 14.5}, "Cl3": {"Vzz_1e21_V_per_m2": 11.9, "asymmetry": 0.8, "Vzz_axis": "towards a neighbouring Mo", "isotope": "35Cl", "quadrupole_coupling_size_MHz": 23.4, "highest_NQR_line_MHz": 12.9}, "Cl4": {"Vzz_1e21_V_per_m2": 14.4, "asymmetry": 0.33, "Vzz_axis": "towards a neighbouring Mo", "isotope": "35Cl", "quadrupole_coupling_size_MHz": 28.5, "highest_NQR_line_MHz": 14.5}}}, "structure": {"cell": {"a": 10.948, "b": 11.439, "c": 10.179, "beta": 110.25}, "sites": [["K", "4e", 0, 0.0842, 0.25], ["Mo", "8f", 0.1167, 0.2592, 0.6621], ["O", "8f", 0.2422, 0.171, 0.2919], ["Cl", "4e", 0, 0.5908, 0.25], ["Cl", "8f", 0.0108, 0.322, 0.4334], ["Cl", "8f", 0.1352, 0.1632, 0.8793], ["Cl", "8f", 0.1621, 0.0791, 0.5815]], "relaxed_in": "r²SCAN+U+rVV10 (U = 2.7 eV on Mo)", "starting_structure": "a calculated one from the Materials Project"}, "ground_state": {"method": "r²SCAN+U+rVV10", "program": "dft", "energy_above_hull_meV_per_atom": 7, "magnetic_order": "ferromagnetic", "kind_of_order_is_decided_in_this_method": false}, "notes_on_the_results": {"notes": ["By Löwdin's projections, Cl1's p orbital along the axis of Vzz holds 1.93 electrons, and the two across it 1.71 each on average; Cl2's p orbital along the axis of Vzz holds 1.63 electrons, and the two across it 1.89 each on average; Cl4's p orbital along the axis of Vzz holds 1.64 electrons, and the two across it 1.90 each on average. These counts move charge from anions to cations, so they compare only between sites with like neighbours, and to about 0.03 electron. In our tests such counts followed large changes of a gradient, but not always those of about 10%.", "The remaining notes are on the crystal's structure and ground state.", "The magnetic order is undecided, since the lowest states are too close to rank with confidence.", "The gap depends on the order: in r²SCAN+U+rVV10 and on the same k-points, another state, with opposed spins and no net moment, has a gap that is 0.10 eV wider.", "The electrons with a U may settle in several states, and this is the lowest that a search found in this cell.", "The gap in r²SCAN+U+rVV10 may be too narrow, but a U on Mo or W can also open a gap in a crystal that is really a metal."]}, "run_times": {"this_property": ["r²SCAN+U+rVV10 single point with electric field gradients (24 atoms, 96 k-points, spin-polarised): 60 s on 16 vCPUs (AMD EPYC).", "r²SCAN+U+rVV10 single point (24 atoms, 96 k-points, spin-polarised): 58 s on 16 vCPUs (AMD EPYC).", "Together these used 31 vCPU-minutes."]}}